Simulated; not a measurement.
{"step": "NiCp(NO)* → Ni(NO)* + (Cp)*", "abbreviations": {"Cp": "cyclopentadienyl, C5H5"}, "face": "NiSi₂(111)", "about": "Part of a network of reactions for the thermal atomic layer deposition of NiSi2 on itself. The slab was cut from the crystal at rev-vdW-DF2's lattice (a = 5.437 Å), and is 10.9 Å thick, with its lowest 50% of atoms held and Si outermost. In rev-vdW-DF2 it had the lowest surface energy of 18 endings of 9 low-index faces that aren't polar, each in its smallest cell, at chemical potentials midway between those of the film's equilibria with its two neighbouring solids. In rev-vdW-DF2's tests of this slab with Cl, CO and an adatom, a finer k-mesh than the energies' moved an energy of adsorption by up to 0.02 eV (2.5%), a wider cell (where the site was the same) by 0.009 eV (1.1%), and more held layers by 0.01 eV (1.2%), where the percentages are of those energies' mean size.", "method": "Plane-wave PAW DFT in our DFT code. rev-vdW-DF2 made the structures and vibrations, from starts that learned potentials proposed, and r²SCAN+rVV10, optB88-vdW and RPBE are single points on those structures. optB88-vdW is close kin to rev-vdW-DF2, so their agreement shows little, and RPBE has no dispersion, so it binds large fragments too weakly. A star marks what is adsorbed. Each fragment is alone in its cell on a clean face, where a film that grows is crowded and rough. Energies are electronic, with no zero-point energy unless they say so. The slab is Ni36Si72, with its lowest 54 atoms held, in a cell of 1.15 nm² by 27.5 Å, with a dipole correction. Its k-mesh is 2×2 shifted for structures and 3×3 shifted for energies, which are extrapolated from a Gaussian smearing of 0.2 eV. Each energy had a search for lower electronic states. rev-vdW-DF2's also tested for a magnet, and the other methods have spin only where it found one. Wavenumbers are with the slab held still, so by the reduced mass the stretch of a bond to one of its atoms is too low, by up to about half where that atom is much the lighter. Reactants and products are each at their lowest found, and apart, from runs that aren't among those timed here. For a metal complex that any cycle doses, a whole silane, H2, O2, O3 and N2O, that is only among the forms in which it lands from the gas. Free molecules and solids were relaxed in rev-vdW-DF2 too, in cells and meshes of their own, and each method has one cutoff for them and the slab. Atoms count as bonded within 1.22 times the sum of their covalent radii plus 0.1 Å, and hollows of different stacking aren't told apart.", "search": "The learned potential PET-MAD began 32 scans, and refined the lowest, which it also tried at 24 other places. Another learned potential climbed from 32 copies of the lowest tops. DFT tried 4 of the lowest paths, and a lower one may exist. Moves between sites and conformers are taken to be faster than the step. One calculator jumped between all these structures, which is the likely cause of any warning on its trajectory's energy.", "known_errors": ["Against 15 barriers of small molecules on Ru, Rh, Ir and NiAl, derived from measurements (three are those of functionals that match molecular beams, one of them RPBE), the mean absolute error was 0.41 eV (46% of the mean size) in rev-vdW-DF2, 0.50 (55%) in r²SCAN+rVV10, 0.35 (39%) in optB88-vdW and 0.16 (18%) in RPBE. On average rev-vdW-DF2 put the 7 from the gas 0.56 eV (77%) too low, the 5 splittings on the surface 0.29 eV (31%) too low and the 3 recombinations 0.28 eV (22%) too high. In rev-vdW-DF2, 29 differences between them of over 0.2 eV (0.87 on average) were 58% off, and 86% had the right sign. So rev-vdW-DF2 missed our pass mark (0.2 eV and 25%, with differences under 50% off and 85% right in sign). RPBE met it. Trends between faces are barely tested. No measured case had a halogen, a precursor or a large ligand, or was on Mo or a silicide.", "In all 26 whole reactions that were checked against tabulated enthalpies (of metal halides, carbonyls and RuO₄), all four methods put the way from the gaseous precursor to the film too far uphill, by a mean 1.6 to 1.9 eV a molecule (47% to 57% of the mean size). Their spread doesn't show this error, and how it's shared among the steps is unknown.", "A random 162 steps were searched again on PET-MAD alone, about three times as hard and from another seed. In rev-vdW-DF2 its top was over 0.1 eV lower (about 14% of a typical barrier) in 24, and that much higher in 11. Only 10 of the lower ones were converged saddles that lead to the products, and those were at most 0.5 eV lower.", "As a test of the program alone, VASP made r²SCAN+rVV10 single points on the same structures for 1099 steps of smaller fragments without spin. Its barriers differed from our DFT code's by a mean 0.004 eV (0.6% of their mean size), and by at most 0.03."], "outcome": "The top is a saddle that was converged on DFT's forces, with a negative curvature along its mode. DFT relaxations from its two sides gave the structures before and after it. Those could stop at 0.05 eV/Å, so either may be a shelf and no true minimum.", "top_above_the_reactants_eV": {"rev-vdW-DF2": 0.23, "r²SCAN+rVV10": 0.38, "optB88-vdW": 0.29, "RPBE": 0.17, "range": "0.21 eV, 79% of their mean size (0.15 eV without RPBE)"}, "top_above_the_free_molecule_eV": {"rev-vdW-DF2": -1.31, "r²SCAN+rVV10": -1.46, "optB88-vdW": -1.43, "RPBE": -0.02, "range": "1.44 eV, 136% of their mean size (0.15 eV without RPBE)", "signs": "too near zero to tell"}, "reaction_energy_eV": {"rev-vdW-DF2": 0.02, "r²SCAN+rVV10": 0.13, "optB88-vdW": 0.14, "RPBE": -0.3, "range": "0.44 eV, 298% of their mean size (0.12 eV without RPBE)", "signs": "differ, but only by RPBE's"}, "rates": {"about": "By transition-state theory, at kT/h over the highest in free energy of the top and the two sides, with no tunnelling, diffusion or count of equivalent paths. Where two fragments meet, a constant is per site, and is to be multiplied by both coverages. The adsorbate's atoms vibrate harmonically on a rigid slab, with imaginary modes and those under 50 cm⁻¹ raised to that, which understates the entropy of what is loosely bound.", "°C": [200, 300, 400], "forward": {"rev-vdW-DF2_zero_point_change_to_the_top_eV": -0.03, "rev-vdW-DF2_prefactor_over_the_top_at_300_°C_per_s": "1.3e+13", "log10_rate_constant_per_s": {"rev-vdW-DF2": [10.9, 11.3, 11.6], "r²SCAN+rVV10": [9.4, 10.1, 10.6], "optB88-vdW": [10.4, 10.9, 11.3], "RPBE": [11.6, 11.9, 12.1], "range": [2.2, 1.8, 1.5], "range_without_RPBE": [1.5, 1.2, 1.0]}}, "backward": {"rev-vdW-DF2_zero_point_change_to_the_top_eV": -0.02, "rev-vdW-DF2_prefactor_over_the_top_at_300_°C_per_s": "2.7e+11", "log10_rate_constant_per_s": {"rev-vdW-DF2": [9.4, 9.7, 10.0], "r²SCAN+rVV10": [9.0, 9.4, 9.7], "optB88-vdW": [10.1, 10.4, 10.5], "RPBE": [6.6, 7.5, 8.0], "range": [3.5, 2.9, 2.5], "range_without_RPBE": [1.1, 1.0, 0.8]}}, "from_the_gas": {"about": "Of an ideal gas that is trapped at every collision, and then either leaves or takes this step, on 15 sites a nm².", "collisions_per_site_and_s_at_10_Pa": [6500.0, 5900.0, 5500.0], "log10_chance_per_collision": {"rev-vdW-DF2": [0.0, 0.0, 0.0], "r²SCAN+rVV10": [0.0, 0.0, 0.0], "optB88-vdW": [0.0, 0.0, 0.0], "RPBE": [-4.1, -4.1, -4.0], "range": [4.1, 4.1, 4.0], "range_without_RPBE": [0.0, 0.0, 0.0]}}}, "in_rev-vdW-DF2": {"apart": {"NiCp(NO)*": "Ni to 1 Si; N to 1 Ni and 1 Si; O to 1 Si", "Ni(NO)*": "Ni to 3 Ni and 4 Si", "(Cp)*": "C to 1 Si"}, "along_the_path": {"before": {"eV_against_the_top_on_the_structures_mesh": -0.06, "parting_Ni1–C4_Å": 2.06, "bonded": "Ni to 1 Ni and 2 Si; C to 1 Si; N to 1 Si"}, "top": {"eV_against_the_top_on_the_structures_mesh": 0.0, "parting_Ni1–C4_Å": 2.22, "bonded": "Ni to 1 Ni and 3 Si; C to 1 Si; N to 1 Si"}, "after": {"eV_against_the_top_on_the_structures_mesh": -0.25, "parting_Ni1–C4_Å": 3.38, "bonded": "Ni to 3 Ni and 4 Si; C to 1 Si; N to 1 Si"}}, "at_the_top": {"bonds_to_the_slab_Å": {"Ni1–Si(s)": [2.25, 2.35, 2.72], "Ni1–Ni(s)": [2.57], "C10–Si(s)": [2.0], "N12–Si(s)": [1.95]}, "own_bonds_Å": {"Ni1–C4": 2.22, "C2–C4": 1.39, "C4–C6": 1.46, "C6–C8": 1.36, "C2–C10": 1.48, "C8–C10": 1.49, "Ni1–N12": 1.86, "N12–O13": 1.22}, "bader_charge_e": -1.14, "bader_charges_e": {"Ni1": 0.18, "C2": -0.06, "C4": -0.11, "C6": -0.04, "C8": -0.05, "C10": -0.53, "N12": -0.39, "O13": -0.42}, "work_function_eV": {"clean": 4.74, "with_it": 4.65}, "d_band_centre_of_the_bonded_atoms_when_clean_eV": -2.67, "largest_move_of_a_slab_atom_Å": 0.14, "wavenumbers_cm-1": "54i 49 64 76 102 139 160 173 211 238 269 334 352 530 552 619 712 749 792 802 855 889 900 945 970 1009 1055 1086 1193 1260 1351 1400 1427 1499 2951 3077 3113 3118 3131", "structure_Å": "Ni1 0.00 0.00 1.18; C2 2.34 -0.46 2.46; H3 2.89 0.47 2.41; C4 1.07 -0.64 3.02; H5 0.52 0.12 3.58; C6 0.80 -2.07 3.05; H7 -0.11 -2.51 3.45; C8 1.86 -2.75 2.53; H9 1.96 -3.83 2.43; C10 2.89 -1.78 2.07; H11 3.92 -1.96 2.43; N12 -1.60 0.78 1.73; O13 -1.99 1.02 2.86; Si(s) -0.68 0.21 -1.45; Ni(s) 1.27 -0.88 -0.87; Si(s) -0.61 -1.97 0.05; Si(s) 1.35 1.33 -0.03; Si(s) 3.13 -1.96 0.10; Si(s) -2.51 1.27 0.08"}}, "run_times": ["a search for a fragment's poses with the learned potential PET-MAD (121 atoms): 2,072 s on 16 vCPUs (Intel Xeon).", "a search for a step's saddles with the learned potential PET-MAD (121 atoms): 2,408 s on 16 vCPUs (AMD EPYC).", "rev-vdW-DF2 search for a saddle and its ends in our DFT code, with the learned potential PET-MAD choosing the steps, 3 runs (121 atoms): 438 to 1,005 s each on 16 vCPUs (AMD EPYC, Intel Xeon).", "rev-vdW-DF2 relaxation of a slab in our DFT code (108 atoms): 33 s on 16 vCPUs (AMD EPYC).", "rev-vdW-DF2 single point on a slab in our DFT code, with a search for lower electronic states, 3 runs (108 to 121 atoms): 26 to 830 s each on 16 vCPUs (AMD EPYC, Intel Xeon).", "r²SCAN+rVV10 single point on a slab in our DFT code, with a search for lower electronic states, 2 runs (108 to 121 atoms): 128 to 273 s each on 16 vCPUs (AMD EPYC, Intel Xeon).", "optB88-vdW single point on a slab in our DFT code, with a search for lower electronic states, 2 runs (108 to 121 atoms): 47 to 64 s each on 16 vCPUs (AMD EPYC).", "RPBE single point on a slab in our DFT code, with a search for lower electronic states, 2 runs (108 to 121 atoms): 45 to 119 s each on 16 vCPUs (AMD EPYC, Intel Xeon).", "searches for saddles and their ends with a learned potential, and not DFT (121 atoms): 26 s on one shared H100.", "rev-vdW-DF2 force constants of an adsorbate by finite differences in our DFT code, 3 runs (121 atoms): 404 to 593 s each on 16 vCPUs (AMD EPYC, Intel Xeon)."]}